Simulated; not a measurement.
{"series": "Si(CH3)(N(C(CH3)(NCH3))(CH3))*, on the clean faces of conductors", "what_changes": "the face", "about": "These values are gathered from the members' own records, and the series may have further members that aren't given here. A pair of members is compared in the methods that have both. The methods disagree on it if two put it in opposite orders, each by more than any stated margin, and it's otherwise too close to tell if one is within that margin. Signs are counted likewise. A percentage is null where the mean size is within the margin. Agreement between methods doesn't show that they're right.", "quantities": [{"quantity": "the energy of 5 CH4(g) + 2 NH3(g) + SiH4(g) → Si(CH3)(N(C(CH3)(NCH3))(CH3))* + 9 H2(g), in eV", "methods_and_checks": ["Plane-wave PAW DFT. rev-vdW-DF2 made the structures and vibrations, from starts that learned potentials proposed, and r²SCAN+rVV10, optB88-vdW and RPBE are single points on those structures. optB88-vdW is close kin to rev-vdW-DF2, so their agreement shows little, and RPBE has no dispersion, so it binds large fragments too weakly. A star marks what is adsorbed. Each fragment is alone in its cell on a clean face, where a film that grows is crowded and rough. Energies are electronic, with no zero-point energy unless they say so. Against 9 binding energies of H, O and small molecules on Ru, Rh and Ir, derived from measurements, the mean absolute error was 0.33 eV (29% of the mean size) in rev-vdW-DF2, 0.49 (43%) in r²SCAN+rVV10, 0.33 (29%) in optB88-vdW and 0.29 (25%) in RPBE. In rev-vdW-DF2, all of them were too strong. RPBE's error is mostly that of NH₃ and two alkanes, which it binds too weakly or not at all. In rev-vdW-DF2, 7 differences between them of over 0.2 eV (0.61 on average) were 25% off, and 100% had the right sign. So rev-vdW-DF2 missed our pass mark (0.2 eV and 25%, with differences under 50% off and 85% right in sign). Trends between faces are barely tested. No measured case had a halogen, a precursor or a large ligand, or was on Mo or a compound."], "members": [{"member": "Co(0001)", "rev-vdW-DF2": 2.35, "r²SCAN+rVV10": 2.94, "optB88-vdW": 2.29, "RPBE": 5.3}, {"member": "Cu(111)", "rev-vdW-DF2": 3.54, "r²SCAN+rVV10": 3.83, "optB88-vdW": 3.42, "RPBE": 6.17}, {"member": "Ir(111)", "rev-vdW-DF2": 0.93, "r²SCAN+rVV10": 1.03, "optB88-vdW": 0.95, "RPBE": 3.98}, {"member": "Ni(111)", "rev-vdW-DF2": 2.11, "r²SCAN+rVV10": 2.51, "optB88-vdW": 2.03, "RPBE": 5.05}, {"member": "Ru(0001)", "rev-vdW-DF2": 1.16, "r²SCAN+rVV10": 1.43, "optB88-vdW": 1.24, "RPBE": 4.41}], "agreement": {"margin": 0.05, "all methods but RPBE": {"on_each_member's_sign": {"agree": 5, "disagree": 0}, "on_each_pair's_order": {"agree": 10, "disagree": 0}}, "all methods": {"on_each_member's_sign": {"agree": 5, "disagree": 0}, "on_each_pair's_order": {"agree": 10, "disagree": 0}}, "r²SCAN+rVV10 against rev-vdW-DF2": {"on_each_member's_sign": {"agree": 5, "disagree": 0}, "on_each_pair's_order": {"agree": 10, "disagree": 0}, "mean_difference": 0.33, "mean_absolute_difference_as_percent_of_the_mean_size": 16.4, "mean_absolute_difference_in_changes_between_members_as_percent_of_their_mean_size": 17.3}, "optB88-vdW against rev-vdW-DF2": {"on_each_member's_sign": {"agree": 5, "disagree": 0}, "on_each_pair's_order": {"agree": 10, "disagree": 0}, "mean_difference": -0.032, "mean_absolute_difference_as_percent_of_the_mean_size": 3.6, "mean_absolute_difference_in_changes_between_members_as_percent_of_their_mean_size": 7.8}, "RPBE against rev-vdW-DF2": {"on_each_member's_sign": {"agree": 5, "disagree": 0}, "on_each_pair's_order": {"agree": 10, "disagree": 0}, "mean_difference": 2.96, "mean_absolute_difference_as_percent_of_the_mean_size": 146.9, "mean_absolute_difference_in_changes_between_members_as_percent_of_their_mean_size": 21.1}}}]}